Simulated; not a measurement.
{"formula": "La3Rh2Ag2Ge4", "space_group": "Immm", "property": "optical response and colour of a metal", "method": {"name": "r²SCAN", "program": "dft", "known_error": "In our tests on 21 metals, its reflectance near 633 nm missed the measured one by 4 percentage points in the median, but by 19 to 28 in copper, TiN and AuAl₂, and in an earlier test by 38 in VN."}, "notes": ["The spectrum is that of independent particles, without local fields or spin–orbit coupling. The free electrons' damping isn't calculated, but taken as 0.1 eV. The transitions between bands are smeared by 0.1 eV, and their lifetimes, which would smooth peaks and dips, are left out.", "A reflectance is a flat surface's at normal incidence, and the colour is that of its mirror reflection in daylight. They and ε are means over polarisations. The film is free-standing and has that mean ε, and the sunlight is AM1.5G. The sphere is far smaller than the wavelength, and a value for a range is a mean over photon energy. The dip is the lowest clear local minimum from 390 to 750 nm, and its place is only rough.", "r²SCAN misplaces the f levels of La, so the transitions from or to them are unreliable.", "The lowest plasmon is taken as the first energy at which ε₁ rises through zero with an ε₂ under 2, or under 5 if that zero is sharp. The strongest peak of energy loss can lie far higher. Over 8 eV ε₁ often grazes zero, so the plasmon can be many eV wide, and another zero could have counted. Its energy hasn't been tested against measurement."], "structure": {"cell": {"a": 4.22, "b": 4.357, "c": 25.788}, "sites": [["La", "2a", 0, 0, 0], ["La", "4j", 0.5, 0, 0.3476], ["Rh", "4i", 0, 0, 0.2502], ["Ag", "4j", 0.5, 0, 0.0991], ["Ge", "4i", 0, 0, 0.4513], ["Ge", "4j", 0.5, 0, 0.2001]], "relaxed_in": "r²SCAN", "starting_structure": "a calculated one from the Open Quantum Materials Database"}, "values": {"unscreened_plasma_energy_of_free_electrons_eV": 3.1, "least_unscreened_plasma_energy_over_polarisations_eV": 2.93, "polarisation_of_plasmon_and_onset": "along a", "lowest_plasmon_eV": 12.94, "interband_onset_eV": null, "reflectance_percent": {"450 nm": 41, "550 nm": 45, "633 nm": 45, "650 nm": 46}, "permittivity_at_633_nm": {"ε1": 3.6, "ε2": 14}, "dip_in_reflectance": {"wavelength_nm": 420, "reflectance_percent": 39}, "interband_ε2": {"0.5 eV": 50, "0.75 eV": 26, "1 eV": 27, "1.25 eV": 18, "1.5 eV": 15, "2 eV": 14, "3 eV": 11, "5 eV": 8.0}, "colour_CIELAB": {"L*": 72, "a*": -1, "b*": 3, "C*": 3}, "sunlight_absorbed_by_an_opaque_piece_percent": 50, "daylight_through_a_10_nm_film_percent": 31, "width_of_hyperbolic_range_eV": 0.0, "absorption_of_a_small_sphere_in_water_um2_per_um3": {"400 to 700 nm": 17, "700 to 1350 nm": 6.7}, "mean_interband_ε2_from_800_to_2500_nm": 25}, "ground_state": {"method": "r²SCAN", "program": "dft", "energy_above_hull_meV_per_atom": 36, "magnetic_order": "none"}, "notes_on_the_results": {"notes": ["The free electrons' plasma energy is 3.10 eV (3.3 along a, 2.9 along b and 3.1 along c). The plasmon is given for light polarised along a, where the crystal conducts best. That polarisation's ε₁ first rises through zero at 0.82 eV, but with an ε₂ of 17 that is too damped to count as a plasmon. The lowest zero that is sharp, or has little loss, is the plasmon at 12.94 eV.", "For light polarised along a, the ε₂ of the transitions between bands is already over 1 at 0.3 eV, the lowest energy that is looked at, so no onset is given. A clear window, in which it stays under 1 just above the plasmon, is looked for only where the plasmon lies under 5 eV.", "At 633 nm, depending on the polarisation, it reflects 44% along a, 46% along b and 44% along c, a contrast of 3 points by the unrounded values.", "The absorption of a small sphere of it in water has no strong, clear peak between 0.5 and 5 eV, but rises to 57 μm² per μm³ by 5 eV. The sphere's plasmon needs ε₁ near −3.5 and a small ε₂.", "From 3.52 eV to 5.22 eV, ε₁ is negative for one polarisation and positive for another, and that is the widest of several such stretches. But to count as hyperbolic it has to be larger in size than ε₂ in both, and no such range is 0.05 eV wide. Within that stretch it comes nearest at 3.68 eV, where ε is 0.31 + 11i along a, −2.1 + 11i along b and 4.1 + 11i along c."]}, "run_times": {"this_property": ["r²SCAN single point with independent-particle optics (11 atoms, 240 k-points, 196 bands, k·p interpolation between the k-points): 4.2 min on 4 vCPUs (AMD EPYC)."]}}